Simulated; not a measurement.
{"material": "A free film of rutile (P4₂/mnm) SnO2 with (101) faces, 6 layers of cations thick, at its crystal's own lattice, with 1 × (O replaced by NH) on each face of the cell", "series": ["A free film of rutile (P4₂/mnm) SnO2 with (101) faces, 6 layers of cations thick, at its crystal's own lattice, with both faces ended alike. What changes is the ending."], "method": "Plane-wave PAW DFT in VASP 6.6.1, with static nuclei and a 600 eV cutoff, on a neutral periodic film of Sn12O22N2H2 with 14 Å of vacuum and a dipole correction. It was cut from the crystal's r²SCAN+rVV10 structure (indexed on a cell of 4.748, 4.748 and 3.201 Å at 90.0°, 90.0° and 90.0°), with a face of 4.748 × 5.726 Å at 90.0°. Energies are on a 2×3 k-mesh that is shifted off Γ. Levels are on a 4×4 one with Γ, which can miss a band's edge, and so are HSE06's energies, as differences from r²SCAN+rVV10's. One-shot HSE06 is HSE06's energy and levels on r²SCAN+rVV10's orbitals, without self-consistency. There is no vibrational energy, substrate or electrode. The learned potential PET-MAD, with an electrostatic term of ours, relaxed 429 arrangements of a face on 1 cut of the crystal, with the inside held, and then 48 whole films. With its steps, r²SCAN+rVV10 relaxed 3 structures, and this is the lowest that keeps the phase. The others ended +0.07 and +0.13 eV from it. No larger cell was searched, and no other phase unless the film fell into it. Every atom was free, with no symmetry. The other functionals' values are single points on that structure and on its crystal's. By our own marks, a film keeps its phase if at most a twentieth of its middle layers' bonds break, as few are new, and as vectors they lie within 0.35 Å of the crystal's on average. A bond that moves by over 1.2 Å counts as broken.", "known_errors": ["We have no measured energy for this sort of ending.", "The crystals' ionisation energies in HSE06, one-shot or self-consistent, against 9 from photoemission on oxides and GaN: 7% off on average (our mark is 10%), and 3 are too large in size; the changes between them are 71% off (mark 50%), and 24 of 27 go the right way. This missed our marks.", "A search with twice the effort, from another seed, found a lower form, by over 0.02 J/m², in 3 of 34 films with an ending or moved ions that keep their phase. The largest gain was 0.09 J/m², or 8% of their mean surface energy.", "The records give the forms so found, but a film with no such start may have missed as much.", "With hydrogen on the faces, the levels depend on which of several nearly tied arrangements is lowest. In 33 of our first 94 watered films with several forms, those within 0.1 eV of each other differed by over 0.5 eV in the vacuum's step, and by up to 1.9 eV, or 30% of an ionisation energy.", "In PBEsol, Quantum ESPRESSO's energies for each area differ from VASP's by 1.1% on average, in 82 of our bare films.", "On average over the 16 of our bare SnO2 films that had both, one-shot HSE06 differs from self-consistent HSE06 by 1.1% in the energy for each area, +0.05 eV (+0.6%) in the ionisation energy and +0.01 eV (+0.5%) in the gap."], "thickness_at_the_crystal's_density_nm": 1.59, "r²SCAN+rVV10_phase": "Of the 36 bonds that its middle has as cut, it has broken 0, and it has made 0 new. As vectors they lie 0.03 Å from the crystal's. The coordination there is 6.0. So it keeps its phase.", "energies": {"about": "The film's energy over that of its crystal and the gases, for the area of its two faces, so it's their mean. The cell takes up 2 NH3 and gives off 2 H2O, as free molecules at 0 K.", "surface_energy_J_per_m2": {"r²SCAN+rVV10": 2.193, "r²SCAN": 2.003, "PBEsol": 1.764, "LDA": 1.99, "one-shot HSE06": 1.889, "spread_as_percent_of_the_main_value": 20}, "the_compound's_usual_phase": "rutile (P4₂/mnm)", "the_film's_energy_over_that_phase's_crystal_and_the_gases_meV_per_cation": {"r²SCAN+rVV10": 620.2, "r²SCAN": 566.4, "PBEsol": 498.9, "LDA": 562.8, "one-shot HSE06": 534.2}, "coverage": "3.68 × (O replaced by NH) per nm²", "energy_of_the_change_from_the_bare_film_eV": {"for": "each (O replaced by NH)", "r²SCAN+rVV10": 0.443, "r²SCAN": 0.475, "PBEsol": 0.352, "LDA": 0.322, "one-shot HSE06": 0.422, "methods_agree_on_the_sign": "yes"}}, "r²SCAN+rVV10_stress": {"about": "The film's stress beyond its crystal's, as the mean of its two faces. It's positive where a face would shrink, and x is along the cell's first axis.", "surface_stress_N_per_m": {"xx": 2.69, "yy": 2.11, "xy": 0.0}}, "levels_eV": {"the_top's_vacuum_over_the_bottom's": {"r²SCAN+rVV10": 0.0, "r²SCAN": 0.0, "PBEsol": -0.01, "LDA": -0.01}, "about_the_edges": "Against the vacuum beside each face. The film's own edges are its last filled and first empty levels, wherever in the film they lie. The crystal's edges are those of the bulk, placed by the mean potential at the middle layers' cations, so they leave out surface states and confinement.", "the_film's_own_edges": {"r²SCAN+rVV10": {"top": {"ionisation_energy": 6.19, "electron_affinity": 5.05}, "bottom": {"ionisation_energy": 6.19, "electron_affinity": 5.05}, "gap": 1.14}, "one-shot HSE06": {"top": {"ionisation_energy": 6.86, "electron_affinity": 4.9}, "bottom": {"ionisation_energy": 6.86, "electron_affinity": 4.9}, "gap": 1.96}}, "the_crystal's_edges": {"r²SCAN+rVV10": {"top": {"ionisation_energy": 6.8, "electron_affinity": 5.03}, "bottom": {"ionisation_energy": 6.81, "electron_affinity": 5.03}, "gap": 1.78}, "one-shot HSE06": {"top": {"ionisation_energy": 7.68, "electron_affinity": 4.81}, "bottom": {"ionisation_energy": 7.68, "electron_affinity": 4.81}, "gap": 2.87}}, "change_in_the_crystal's_ionisation_energy_from_the_bare_film_as_the_faces'_mean": {"r²SCAN+rVV10": -0.98, "one-shot HSE06": -0.98, "methods_agree_on_the_sign": "yes"}}, "r²SCAN+rVV10_structure": {"about": "Coordinations are Hoppe's effective ones, with their weighted bond lengths. An anion's charge is Bader's, with its hydrogens'. A face's anions are those down to 1.2 Å under its outer layer of cations.", "space_group_within_0.05_A": "P2_1", "its_cut_leaves_two_like_faces": true, "the_crystal": {"coordination": 6.0, "bond_A": 2.061, "bader_charge_e": 2.6, "anions": ["4 O on 3 cations at 2.06 Å, -1.30 e"]}, "layers_of_cations_from_the_top": {"coordination": [4.9, 6.0, 6.0, 6.0, 6.0, 4.9], "bond_A": [2.067, 2.06, 2.061, 2.061, 2.06, 2.067], "bader_charge_e": [2.37, 2.6, 2.6, 2.6, 2.6, 2.37]}, "spacings_between_them_A": [2.615, 2.665, 2.647, 2.665, 2.615], "their_changes_from_the_crystal's_percent": [-1.5, 0.4, -0.2, 0.4, -1.5], "each_face's_anions_and_any_foreign_ones_inside": {"top": ["1 NH on 2 cations at 2.09 Å, -0.95 e", "1 O on 2 cations at 2.00 Å, -1.23 e", "2 O on 3 cations at 2.12 Å, -1.27 e"], "bottom": ["1 NH on 2 cations at 2.09 Å, -0.95 e", "1 O on 2 cations at 2.00 Å, -1.23 e", "2 O on 3 cations at 2.12 Å, -1.27 e"]}, "cell_A": [[4.748, 0.0, 0.0], [0.0, 5.726, 0.0], [0.0, 0.0, 31.0]], "fractional_positions": {"H": "0.2365 0.8602 0.7734; 0.7358 0.3263 0.2266", "N": "0.3281 0.9254 0.7461; 0.8278 0.2608 0.2539", "O": "0.1730 0.4276 0.7406; 0.6869 0.3360 0.6905; 0.8060 0.8382 0.6892; 0.1977 0.1005 0.6534; 0.3069 0.6033 0.6521; 0.8082 0.5193 0.6024; 0.6926 0.0210 0.6021; 0.3090 0.2916 0.5690; 0.1884 0.7925 0.5688; 0.6912 0.7085 0.5170; 0.8068 0.2088 0.5170; 0.3068 0.9775 0.4830; 0.1912 0.4778 0.4830; 0.6883 0.3937 0.4311; 0.8088 0.8947 0.4310; 0.1925 0.1652 0.3978; 0.3079 0.6669 0.3976; 0.8066 0.5830 0.3479; 0.6975 0.0858 0.3466; 0.3056 0.3480 0.3108; 0.1867 0.8502 0.3095; 0.6726 0.7586 0.2593", "Sn": "0.0336 0.1374 0.7135; 0.4642 0.6350 0.7126; 0.5067 0.3106 0.6287; 0.9919 0.8113 0.6287; 0.0019 0.5001 0.5427; 0.4964 0.0001 0.5426; 0.9963 0.1861 0.4573; 0.5019 0.6862 0.4572; 0.4917 0.3749 0.3713; 0.0065 0.8757 0.3713; 0.9639 0.5512 0.2874; 0.5334 0.0488 0.2865"}}, "run_times": ["a crystal's r²SCAN+rVV10 relaxation in VASP, with steps from PET-MAD (6 atoms): 398 s on 16 vCPUs (AMD EPYC).", "a search of the faces with the learned potential PET-MAD, 5 runs (36 to 38 atoms): 130 to 397 s each on 16 vCPUs (AMD EPYC, Intel Xeon).", "a film's r²SCAN+rVV10 relaxation in VASP, with steps from PET-MAD, 4 runs (36 to 38 atoms): 963 to 1,848 s each on 16 vCPUs (AMD EPYC).", "relaxations with the learned potential PET-MAD, 2 runs (36 to 38 atoms): 29 to 35 s each on 8 vCPUs (AMD EPYC).", "a film's single points in VASP, in r²SCAN+rVV10, r²SCAN, PBEsol and the LDA, with Bader's charges by critic2, 2 runs (36 to 38 atoms): 1,234 to 1,365 s each on 16 vCPUs (AMD EPYC).", "a film's one-shot HSE06 single point in VASP, after one in r²SCAN+rVV10, 2 runs (36 to 38 atoms): 1,550 to 2,211 s each on 16 vCPUs (Intel Xeon).", "a crystal's single points in VASP, in r²SCAN+rVV10, r²SCAN, PBEsol and the LDA, with Bader's charges by critic2 (6 atoms): 233 s on 8 vCPUs (AMD EPYC).", "a crystal's one-shot HSE06 single point in VASP, after one in r²SCAN+rVV10, 2 runs (6 atoms): 336 to 343 s each on 16 vCPUs (AMD EPYC).", "a crystal's single points in VASP, in r²SCAN+rVV10, r²SCAN, PBEsol and the LDA, with Bader's charges by critic2 (6 atoms): 265 s on 16 vCPUs (Intel Xeon).", "a molecule's r²SCAN+rVV10 relaxation in VASP, and its single points in the other functionals, 2 runs (3 to 4 atoms): 344 to 457 s each on 16 vCPUs (AMD EPYC, Intel Xeon)."]}